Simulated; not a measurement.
{"formula": "RbNaLi6Si2O8", "space_group": "C2/m", "property": "Bader charges", "method": {"name": "r²SCAN, with Bader's analysis of the density", "program": "our DFT code", "known_error": "In our tests on over 100 crystals, our DFT code's and VASP's mean charges of an element differed by 0.01 e in the median, and by about 0.3 e at most, in perchlorates, where our DFT code's match a calculation with all the electrons."}, "notes": ["A Bader charge is not an oxidation state: in a salt it's usually smaller, and in an alloy it also counts how the atoms share the space.", "Our own script averages the atoms' charges, and gives any maximum of the density on a bond between two like atoms of a non-metal or metalloid to those atoms.", "The remaining notes are on the crystal's structure and ground state.", "The gap in r²SCAN is typically 20 to 30% too narrow, by our tests."], "values": {"mean_charges_e": {"Rb": 0.83, "Na": 0.88, "Li": 0.89, "Si": 3.29, "O": -1.71}, "mean_basin_volumes_Å3": {"Rb": 22.0, "Na": 8.0, "Li": 3.0, "Si": 2.8, "O": 17.2}}, "structure": {"cell": {"a": 15.65, "b": 6.291, "c": 7.775, "beta": 90.53}, "sites": [["Rb", "4i", 0.2447, 0, 0.4693], ["Na", "4g", 0, 0.252, 0], ["Li", "4i", 0.0671, 0, 0.2839], ["Li", "4i", 0.3587, 0, 0.1345], ["Li", "8j", 0.0715, 0.2534, 0.6276], ["Li", "8j", 0.1866, 0.2574, 0.1385], ["Si", "4i", 0.1461, 0, 0.8599], ["Si", "4i", 0.4293, 0, 0.7081], ["O", "4i", 0.0522, 0, 0.7633], ["O", "4i", 0.1313, 0, 0.0683], ["O", "4i", 0.3839, 0, 0.8979], ["O", "4i", 0.4674, 0, 0.2576], ["O", "8j", 0.1004, 0.281, 0.3902], ["O", "8j", 0.1948, 0.219, 0.8018]], "relaxed_in": "r²SCAN", "starting_structure": "a calculated one from the Materials Project"}, "ground_state": {"method": "r²SCAN", "program": "our DFT code", "energy_above_hull_meV_per_atom": 0, "magnetic_order": "none"}, "run_times": {"this_property": ["Our DFT code, r²SCAN single point with Bader charges (36 atoms, 96 k-points): 20 s on 16 vCPUs (AMD EPYC)."]}}